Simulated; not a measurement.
{"formula": "FrCmTe2", "space_group": "R-3m", "property": "band gap", "method": {"name": "HSE06, without phonons or spin–orbit coupling, but for the values that name the coupling", "program": "dft", "known_error": "We have no test on such magnets, and in our tests on four magnetic dioxides of actinides HSE06 missed the measured gap by 0.3 eV on average."}, "notes": ["Whether the gap is direct is judged in the zone of the magnetic cell, which is twice as large as the crystal's primitive cell and folds its bands.", "That is with the moments along c, and is only an estimate, since a magnet's band edges may be other states in the two methods.", "The remaining notes are on the crystal's structure and ground state.", "Nearly all the compounds of Cm and Fr from which the hull is built are copies of like elements' compounds, so a missing competing phase is likelier than usual.", "r²SCAN+rVV10 can choose the wrong magnetic order, or give one to a crystal that really has none."], "structure": {"cell": {"a": 4.585, "c": 27.121}, "sites": [["Fr", "3a", 0, 0, 0], ["Cm", "3b", 0, 0, 0.5], ["Te", "6c", 0, 0, 0.23]], "relaxed_in": "r²SCAN+rVV10", "starting_structure": "a guess, made by putting other elements into another crystal's structure, with its cell estimated from like compounds, by learned potentials and a fit to DFT's volumes"}, "values": {"band_gap_eV": 1.97, "gap_type": "indirect", "least_direct_gap_eV": 2.05, "band_gap_with_spin_orbit_eV": 1.7}, "ground_state": {"method": "r²SCAN+rVV10", "program": "dft", "energy_above_hull_meV_per_atom": 0, "band_gap_eV": 1.64, "band_gap_with_spin_orbit_eV": 1.37, "magnetic_order": "antiferromagnetic"}, "notes_on_the_results": {"notes": ["The gap with spin–orbit coupling is HSE06's, less the 0.27 eV that the coupling takes from the gap in r²SCAN+rVV10 on this structure."]}, "run_times": {"this_property": ["HSE06 single point with band energies (8 atoms, 25 k-points, bands at 6 k-points, spin-polarised): 5.7 min on 32 vCPUs (Intel Xeon).", "PBEsol+U single point (8 atoms, 10 k-points, spin-polarised): 17 s on 4 vCPUs (Intel Xeon).", "HSE06 single point (8 atoms, 25 k-points, spin-polarised): 2.0 min on 16 vCPUs (AMD EPYC).", "Together these used 3.6 vCPU-hours."]}}